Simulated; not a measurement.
{"material": "amorphous SiO₂/largely crystalline HfO₂ with an oxide layer of 75% Pr and 25% P", "family": "dipole layers between amorphous silica and largely crystalline hafnia", "design": {"dopant": "Pr", "codopant": "P", "share": 25}, "added_cations_1e14_per_cm2": {"P": 1.81, "Pr": 5.44}, "method": "Learned potentials made this structure. NEP89 quenched the two films, and PET-MAD relaxed them, and then, with every mass set to 25 u, melted the middle of the stack at 5000 K, held it at 3200 K for 4.5 ps, cooled it to 1400 K in 9 ps and then to 100 K, and relaxed it. r²SCAN in our DFT code at 500 eV (PAW, Γ point, dipole correction) then relaxed it for up to 12 steps, towards 0.12 eV/Å. Atoms tagged 0 stayed where the potentials put them, and those tagged 2 moved as one body. The undoped stacks' and crystalline oxides' values were calculated beforehand in our DFT code, with the same PAW files. A threshold shift is the vacuum step of a blank, which is the same stack with a layer of HfO₂, less this stack's. The learned potential is poor for open 4f shells, so it melted La in place of Pr, and only the DFT relaxation tells the two apart. There Pr is trivalent, with its 4f electrons held in the core, so their levels are left out of the gap. In trials with P alone, no chain of bonds joined the silica to the hafnia in 3 of 16 cells. The shift of such a cell is that of two separate faces with the oxide between them, and not of a bonded gate stack.", "check_against_measurements": "This method missed its check: for six elements, differences between mean shifts were 0.32 V off, where 0.25 was allowed and predicting no change gives 0.44. That supports a large change's direction, and not its size. The other quantities are unchecked. No measured shift was compared for P. No measured shift was compared for Pr.", "limits": "There is no silicon channel, gate metal or fixed charge, and the layer was put at the interface by hand. The potentials have no explicit long-range electrostatics. PET-MAD's energies favour large dipoles more than r²SCAN's do, so it probably exaggerates differences between layers. The slab's free faces can set its gap. The melt's height is fixed by an assumed volume for each oxide, which the added thickness mostly repeats.", "note": "This is one small glass. Its step scatters from glass to glass by 0.6 to 1.2 V, depending on the layer, so only the mean of many is a prediction. A state's shares are as our DFT code divides it among the atoms, and another division would give other shares.", "caution": "Some of these results are doubtful; see the notes after them.", "zero_of_the_shifts": "The blank only adds HfO₂ to HfO₂, which should shift nothing, yet its vacuum step lies 0.26 ± 0.05 V from that of the stack with no layer, for an unknown cause. So the zero of these shifts is unsure by about that much, and those from the blank were mostly more negative than the measured ones.", "threshold_shift_of_all_cells_V": {"mean": -0.484, "standard_error": 0.085, "cells": 127, "mean_from_the_stack_with_no_layer": -0.223}, "r2SCAN": {"vacuum_step_hafnia_less_silica_eV": -1.482, "slab_gap_eV": 3.601, "highest_filled_state_shares": {"Si": 0.0, "O": 0.93, "Hf": 0.04, "Pr": 0.02, "P": 0.0}, "lowest_empty_state_shares": {"Si": 0.0, "O": 0.4, "Hf": 0.6, "Pr": 0.0, "P": 0.0}, "threshold_shift_V": 0.861, "largest_force_left_eV_per_angstrom": 0.079, "dopants": {"P": {"effective_coordination_number": 3.91, "oxygen_bond_angstrom": 1.536, "share_of_its_oxygens_on_Si": 0.25, "share_of_its_oxygens_on_Hf": 0.38}, "Pr": {"effective_coordination_number": 5.69, "oxygen_bond_angstrom": 2.435, "share_of_its_oxygens_on_Si": 0.52, "share_of_its_oxygens_on_Hf": 0.48}}, "Si_O_Si_bridges": 41, "oxygens_on_one_Si": 14, "O_O_bonds": 0}, "structure_from_the_learned_potentials": {"cell_angstrom": [10.5, 10.5, 30.0], "elements": "Si O O Si Si O O O O Si O O O Si O Si O Si O O O O Si O Si Si Si Si O O Si O O O Si Si Si Si O O O O Si O O O Si O O O O O O O O Si O O O O O O O O O Si O Si O Si O Si O O O Hf O O Hf O Hf Hf Hf O O Hf Hf O Hf O O O Hf O Hf O O O O O Hf Hf O O Hf O Hf O O O O O O Hf Hf O O Hf O O O O O Hf O Hf O O O Hf O Hf O O O Hf Hf O O Hf O O O O O O O O Pr O P O O Pr P Pr O O O O O Pr Pr Pr O O", "tags": "0111101011101010110111000111001100110100100001010011111111011110001000012122112121212112222112111121222122111121111221221211222222122112121121211111111111111111111111", "positions_angstrom": [[6.169, 8.598, 8.696], [4.06, 10.168, 13.365], [9.962, 3.161, 10.056], [0.53, 8.51, 11.454], [8.456, 4.514, 13.605], [3.147, 6.063, 6.937], [3.56, 5.994, 10.743], [7.966, 6.501, 6.193], [5.292, 8.067, 9.959], [8.175, 8.294, 12.174], [9.311, 0.678, 13.482], [3.481, 0.656, 8.356], [8.368, 7.318, 10.903], [1.668, 5.991, 7.627], [7.285, 9.55, 11.953], [1.436, 3.488, 6.328], [1.75, 9.466, 12.015], [4.122, 1.272, 13.553], [7.749, 8.847, 8.887], [3.563, 1.816, 14.978], [5.061, 1.301, 10.388], [1.211, 7.064, 11.575], [9.06, 3.06, 6.673], [9.16, 4.525, 7.318], [2.323, 1.757, 8.544], [10.471, 3.797, 11.449], [6.252, 4.411, 11.536], [1.97, 6.025, 10.605], [2.502, 4.258, 5.315], [5.231, 5.897, 5.537], [8.933, 7.958, 9.527], [9.412, 4.778, 12.308], [0.892, 1.212, 9.066], [1.892, 6.64, 9.107], [3.081, 8.955, 12.942], [10.11, 2.014, 13.906], [6.396, 6.218, 6.681], [4.759, 7.02, 11.069], [6.425, 4.864, 7.618], [9.197, 1.808, 7.707], [4.099, 8.339, 18.934], [5.918, 7.503, 7.536], [6.14, 3.351, 7.041], [2.119, 2.193, 6.992], [5.834, 2.175, 8.111], [2.981, 2.746, 9.707], [3.899, 4.96, 5.964], [4.106, 7.902, 12.27], [10.445, 3.09, 5.733], [4.702, 3.563, 6.292], [4.737, 3.762, 11.552], [2.41, 8.493, 14.323], [1.298, 4.631, 11.023], [0.33, 2.666, 12.574], [7.205, 3.48, 10.727], [3.974, 2.444, 10.975], [5.981, 6.011, 11.381], [8.939, 0.798, 10.103], [7.493, 2.953, 6.158], [5.606, 1.867, 13.398], [6.882, 4.401, 13.133], [10.325, 8.721, 10.004], [3.223, 1.836, 12.268], [9.209, 6.753, 8.525], [0.376, 6.528, 6.706], [5.028, 0.92, 8.775], [9.802, 8.567, 12.592], [9.854, 1.72, 9.189], [5.696, 10.062, 8.275], [9.309, 6.097, 7.076], [1.32, 4.409, 7.688], [0.663, 9.128, 17.773], [7.418, 10.19, 22.868], [2.513, 6.305, 20.349], [2.164, 2.455, 24.633], [5.668, 3.826, 23.158], [7.91, 7.868, 18.454], [9.403, 8.936, 21.027], [3.92, 6.41, 24.261], [1.902, 1.279, 20.802], [2.167, 3.825, 23.16], [5.153, 10.066, 19.192], [9.167, 9.077, 23.16], [1.234, 2.926, 18.725], [5.67, 5.265, 24.684], [7.51, 1.389, 20.712], [0.448, 6.98, 20.605], [7.416, 7.665, 22.676], [0.42, 6.412, 24.261], [0.415, 7.664, 22.676], [9.167, 7.706, 24.634], [7.318, 10.173, 19.419], [0.623, 10.328, 20.577], [5.669, 0.015, 24.683], [4.262, 7.275, 20.599], [7.532, 4.932, 18.351], [9.592, 1.218, 20.615], [8.129, 0.961, 16.988], [2.164, 7.705, 24.636], [1.884, 8.812, 21.061], [2.167, 9.076, 23.162], [7.419, 6.411, 24.26], [3.912, 7.664, 22.677], [6.064, 6.407, 20.392], [0.418, 1.162, 24.258], [0.417, 10.189, 22.87], [7.315, 4.701, 20.267], [0.626, 1.466, 15.054], [9.547, 3.814, 17.035], [3.956, 3.653, 19.033], [0.414, 2.413, 22.674], [2.66, 6.255, 17.51], [9.028, 3.745, 21.08], [0.362, 2.949, 20.51], [7.609, 8.01, 20.385], [9.167, 0.015, 24.684], [3.911, 2.413, 22.675], [2.33, 4.714, 18.977], [0.419, 4.941, 22.871], [2.168, 0.014, 24.684], [9.854, 9.122, 16.805], [5.665, 2.456, 24.629], [5.487, 1.015, 20.721], [7.867, 2.945, 17.314], [2.17, 5.263, 24.685], [3.918, 1.162, 24.259], [9.165, 2.456, 24.63], [3.918, 4.94, 22.87], [5.665, 7.706, 24.632], [9.168, 3.827, 23.158], [3.77, 0.926, 18.801], [7.418, 1.163, 24.257], [3.917, 10.189, 22.87], [5.73, 9.596, 17.233], [2.21, 3.755, 21.043], [5.667, 9.077, 23.159], [3.861, 2.291, 20.467], [7.413, 2.416, 22.673], [5.715, 3.696, 21.097], [7.761, 9.574, 17.329], [9.169, 5.265, 24.684], [0.372, 5.165, 19.606], [7.418, 4.942, 22.868], [3.285, 5.889, 15.15], [6.416, 3.488, 16.134], [2.359, 4.048, 16.581], [0.484, 7.869, 18.791], [8.974, 3.158, 14.32], [3.932, 8.091, 16.334], [8.849, 6.405, 20.546], [2.195, 5.528, 16.163], [5.937, 6.563, 15.155], [5.627, 8.868, 20.996], [9.413, 5.969, 17.555], [7.337, 6.958, 14.784], [7.506, 1.296, 11.781], [7.906, 8.065, 15.646], [8.357, 5.708, 14.805], [0.692, 0.012, 18.597], [7.456, 7.367, 13.305], [0.803, 6.0, 15.835], [0.265, 9.598, 14.672], [4.93, 3.926, 14.778], [2.151, 1.669, 17.01], [1.923, 9.287, 16.761], [7.39, 2.641, 19.293]]}, "structure_after_r2SCAN": {"cell_angstrom": [10.5, 10.5, 30.0], "elements": "Si O O Si Si O O O O Si O O O Si O Si O Si O O O O Si O Si Si Si Si O O Si O O O Si Si Si Si O O O O Si O O O Si O O O O O O O O Si O O O O O O O O O Si O Si O Si O Si O O O Hf O O Hf O Hf Hf Hf O O Hf Hf O Hf O O O Hf O Hf O O O O O Hf Hf O O Hf O Hf O O O O O O Hf Hf O O Hf O O O O O Hf O Hf O O O Hf O Hf O O O Hf Hf O O Hf O O O O O O O O Pr O P O O Pr P Pr O O O O O Pr Pr Pr O O", "tags": "0111101011101010110111000111001100110100100001010011111111011110001000012122112121212112222112111121222122111121111221221211222222122112121121211111111111111111111111", "positions_angstrom": [[6.169, 8.598, 8.696], [4.015, 10.124, 13.436], [9.963, 3.168, 10.026], [0.526, 8.483, 11.448], [8.478, 4.486, 13.566], [3.147, 6.063, 6.937], [3.57, 5.978, 10.741], [7.966, 6.501, 6.193], [5.294, 8.06, 9.948], [8.165, 8.256, 12.152], [9.365, 0.664, 13.367], [3.481, 0.656, 8.356], [8.374, 7.3, 10.874], [1.668, 5.991, 7.627], [7.263, 9.506, 11.964], [1.436, 3.488, 6.328], [1.749, 9.434, 12.026], [4.151, 1.232, 13.523], [7.749, 8.847, 8.887], [3.634, 1.851, 14.933], [5.072, 1.28, 10.386], [1.213, 7.042, 11.57], [9.06, 3.06, 6.673], [9.16, 4.525, 7.318], [2.323, 1.757, 8.544], [10.488, 3.794, 11.413], [6.276, 4.371, 11.496], [1.98, 6.015, 10.597], [2.502, 4.258, 5.315], [5.231, 5.897, 5.537], [8.94, 7.964, 9.516], [9.427, 4.768, 12.272], [0.892, 1.212, 9.066], [1.892, 6.64, 9.107], [3.095, 8.894, 12.926], [10.161, 1.985, 13.83], [6.396, 6.218, 6.681], [4.785, 6.992, 11.042], [6.425, 4.864, 7.618], [9.197, 1.808, 7.707], [4.221, 8.26, 18.766], [5.918, 7.503, 7.536], [6.14, 3.351, 7.041], [2.119, 2.193, 6.992], [5.834, 2.175, 8.111], [3.002, 2.742, 9.702], [3.899, 4.96, 5.964], [4.161, 7.892, 12.246], [10.445, 3.09, 5.733], [4.702, 3.563, 6.292], [4.752, 3.734, 11.562], [2.422, 8.349, 14.268], [1.319, 4.616, 10.992], [0.387, 2.674, 12.53], [7.224, 3.413, 10.717], [3.989, 2.418, 10.97], [6.004, 5.963, 11.295], [8.959, 0.78, 10.093], [7.493, 2.953, 6.158], [5.641, 1.79, 13.324], [6.9, 4.389, 13.095], [10.332, 8.716, 10.001], [3.238, 1.782, 12.248], [9.209, 6.753, 8.525], [0.376, 6.528, 6.706], [5.028, 0.92, 8.775], [9.792, 8.522, 12.586], [9.854, 1.72, 9.189], [5.696, 10.062, 8.275], [9.309, 6.097, 7.076], [1.32, 4.409, 7.688], [0.775, 9.106, 17.61], [7.559, 10.092, 22.701], [2.655, 6.23, 20.192], [2.305, 2.356, 24.467], [5.809, 3.728, 22.992], [8.05, 7.793, 18.275], [9.542, 8.841, 20.863], [4.061, 6.311, 24.094], [2.036, 1.182, 20.648], [2.309, 3.726, 22.994], [5.259, 9.994, 19.017], [9.308, 8.978, 22.994], [1.362, 2.84, 18.594], [5.812, 5.166, 24.518], [7.631, 1.285, 20.548], [0.602, 6.921, 20.432], [7.557, 7.566, 22.51], [0.561, 6.313, 24.094], [0.556, 7.565, 22.51], [9.309, 7.608, 24.467], [7.437, 10.084, 19.259], [0.745, 10.244, 20.42], [5.81, -0.084, 24.517], [4.4, 7.193, 20.428], [7.643, 4.854, 18.204], [9.717, 1.123, 20.499], [8.236, 0.897, 16.848], [2.306, 7.606, 24.469], [2.019, 8.729, 20.897], [2.308, 8.977, 22.996], [7.56, 6.313, 24.093], [4.053, 7.565, 22.511], [6.201, 6.332, 20.224], [0.559, 1.064, 24.092], [0.559, 10.091, 22.704], [7.453, 4.618, 20.108], [0.683, 1.409, 14.959], [9.665, 3.744, 16.875], [4.099, 3.603, 18.904], [0.555, 2.314, 22.508], [2.811, 6.224, 17.36], [9.185, 3.684, 20.919], [0.488, 2.845, 20.357], [7.74, 7.927, 20.198], [9.309, -0.084, 24.518], [4.052, 2.314, 22.508], [2.455, 4.63, 18.805], [0.56, 4.842, 22.704], [2.31, -0.085, 24.518], [9.971, 9.052, 16.643], [5.806, 2.358, 24.463], [5.606, 0.934, 20.545], [7.982, 2.902, 17.16], [2.312, 5.165, 24.519], [4.059, 1.064, 24.092], [9.306, 2.358, 24.463], [4.059, 4.841, 22.704], [5.806, 7.607, 24.466], [9.309, 3.728, 22.992], [3.882, 0.858, 18.627], [7.56, 1.064, 24.09], [4.058, 10.09, 22.704], [5.829, 9.517, 17.07], [2.322, 3.676, 20.881], [5.808, 8.978, 22.993], [3.985, 2.206, 20.298], [7.554, 2.317, 22.507], [5.857, 3.606, 20.941], [7.859, 9.522, 17.165], [9.31, 5.166, 24.518], [0.507, 5.144, 19.379], [7.56, 4.843, 22.702], [3.356, 5.768, 14.997], [6.529, 3.444, 16.003], [2.409, 4.012, 16.529], [0.637, 7.844, 18.627], [8.992, 3.108, 14.236], [4.03, 8.013, 16.235], [8.982, 6.331, 20.346], [2.285, 5.474, 16.044], [5.989, 6.551, 15.162], [5.748, 8.789, 20.828], [9.564, 5.914, 17.476], [7.375, 6.929, 14.719], [7.549, 1.244, 11.806], [7.984, 8.085, 15.482], [8.397, 5.684, 14.764], [0.743, -0.01, 18.44], [7.43, 7.264, 13.22], [0.894, 5.962, 15.756], [0.338, 9.57, 14.542], [4.982, 3.885, 14.653], [2.212, 1.575, 16.884], [2.05, 9.344, 16.632], [7.55, 2.554, 19.155]]}, "notes_on_the_results": {"known_limit": "Where our DFT code holds a lanthanide's 4f shell in the core, it uses pslibrary's PAW files with an added f projector. That projector was set by agreement with VASP, so a repeat in VASP isn't wholly independent. "}, "run_times": ["melt and quench of 2 cells with the learned potential PET-MAD, 64 runs (166 atoms): 2,110 to 5,185 s each on 4 vCPUs (AMD EPYC, Intel Xeon).", "r²SCAN relaxation in our DFT code, 127 runs (166 atoms): 153 to 1,042 s each on 16 vCPUs (AMD EPYC, Intel Xeon).", "HSE06 single point in our DFT code, 4 runs (166 atoms): 473 to 722 s each on 16 vCPUs (AMD EPYC)."]}